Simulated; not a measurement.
{"formula": "Al2W3O12", "space_group": "Pbcn", "property": "relaxed structure and ground state", "method": {"name": "r²SCAN", "program": "dft", "spin_orbit_shift_from": {"band gap": "r²SCAN+SOC", "formation energy": "r²SCAN+SOC"}, "in_general": "The crystal is relaxed with density functional theory in a plane-wave PAW code, using r²SCAN, a meta-GGA functional, with spin. DFT starts from a learned potential's guess (PET-MAD or PET-OMat) where that lies near the starting structure, and from the starting structure too where the guess goes far. A few collinear magnetic orders are tried wherever a moment survives, and the relaxation keeps the starting symmetry unless such an order lowers it. All this is at 0 K, for perfectly ordered crystals, without zero-point energy, spin–orbit coupling, a Hubbard U or long-range dispersion forces."}, "structure": {"cell": {"a": 12.607, "b": 9.075, "c": 9.159}, "sites": [["Al", "8d", 0.1195, 0.2503, 0.0346], ["W", "4c", 0, 0.524, 0.25], ["W", "8d", 0.1448, 0.103, 0.3805], ["O", "8d", 0.0209, 0.1815, 0.4263], ["O", "8d", 0.0642, 0.3651, 0.8817], ["O", "8d", 0.0961, 0.4099, 0.165], ["O", "8d", 0.1394, 0.0902, 0.9076], ["O", "8d", 0.1703, 0.1369, 0.193], ["O", "8d", 0.2444, 0.1818, 0.4922]], "relaxed_in": "r²SCAN", "starting_structure": "a calculated one from the Materials Project", "before_relaxation": {"space_group": "Pbcn", "cell": {"a": 12.608, "b": 9.087, "c": 9.165}, "sites": [["Al", "8d", 0.1197, 0.2502, 0.035], ["W", "4c", 0, 0.524, 0.25], ["W", "8d", 0.1449, 0.1025, 0.3806], ["O", "8d", 0.02, 0.1808, 0.4262], ["O", "8d", 0.0644, 0.365, 0.8827], ["O", "8d", 0.0966, 0.4091, 0.1653], ["O", "8d", 0.14, 0.0914, 0.9075], ["O", "8d", 0.1708, 0.1366, 0.1924], ["O", "8d", 0.2445, 0.1818, 0.4933]]}}, "values": {"volume_Å3_per_atom": 15.41, "density_g_per_cm3": 5.06, "formation_energy_eV_per_atom": -2.594, "cohesive_energy_eV_per_atom": 6.43, "band_gap_eV": 5.02, "least_direct_gap_eV": 5.08, "formation_energy_with_spin_orbit_eV_per_atom": -2.585, "band_gap_with_spin_orbit_eV": 4.98, "magnetic_order": "none"}, "notes_on_the_results": {"notes": ["Relaxed Al₂W₃O₁₂: space group Pbcn, 68 atoms in the primitive cell, 15.41 Å³ per atom, 5.06 g/cm³", "Neighbours: Al has 6 O at 1.86 to 1.91 Å [AlO₆ octahedron]. W1 and W2 have 4 O at 1.77 Å [WO₄ tetrahedron]. O1, O2, O3, O4, O5 and O6 have 1 W at 1.77 Å and 1 Al at 1.86 to 1.91 Å (W–O–Al 141 to 174°). The shortest Al–W distance is 3.45 Å.", "Formation energy: −2.594 eV per atom, from fcc Al (space group Fm-3m), bcc W (space group Im-3m) and O₂ molecules.", "Magnetism: no moments survive from a start with parallel spins.", "Band gap (r²SCAN): 5.02 eV, indirect, from Γ to a point near k = (0, 0.42, 0). At their nearest, the two edges' k-points lie 0.29 Å⁻¹ apart. The least direct gap is 5.08 eV, at a point near k = (0, 0.17, 0). Here k is in the reciprocal axes of the conventional cell.", "Band gap in r²SCAN, with spin–orbit coupling: 4.98 eV, against 5.02 eV without it. With it the least direct gap is 5.02 eV.", "In r²SCAN the coupling raises the formation energy by 0.009 eV per atom, to −2.585."]}, "run_times": {"this_calculation": ["The learned potential PET-MAD, first guess at the structure, which DFT may not use (68 atoms): 32 s on 4 vCPUs (AMD EPYC).", "r²SCAN single point, 2 runs (68 atoms): 16 s (8 k-points, spin-polarised) and 21 s (36 k-points) on 16 vCPUs (AMD EPYC).", "r²SCAN single point (68 atoms, 8 k-points): 29 s on 4 vCPUs (AMD EPYC).", "r²SCAN relaxation (68 atoms, 8 k-points, 5 steps): 22 s on 16 vCPUs (AMD EPYC).", "r²SCAN single point with band energies, 3 runs (68 atoms, 8 k-points): from 19 s (bands at 7 k-points) to 43 s (bands at 48 k-points) on 16 vCPUs (AMD EPYC), summing to 85 s.", "r²SCAN+SOC single point with band energies (68 atoms, 8 k-points, bands at 15 k-points): 81 s on 16 vCPUs (AMD EPYC).", "Together these used 64 vCPU-minutes."]}}